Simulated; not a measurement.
{"series": "Adatoms on graphene under 1.5% of biaxial tension", "what_changes": "the adatom", "about": "These values are gathered from the members' own records, and the series may have further members that aren't given here. A pair of members is compared in the methods that have both. The methods disagree on it if two put it in opposite orders, each by more than any stated margin, and it's otherwise too close to tell if one is within that margin. Signs are counted likewise. A percentage is null where the mean size is within the margin. Agreement between methods doesn't show that they're right.", "quantities": [{"quantity": "barrier for hopping, in the easiest direction, in eV", "methods_and_checks": ["Plane-wave PAW in the DFT code. Sites and paths were searched on a learned potential that was corrected to each member's first method, and were converged in every semilocal one, while any hybrid's values are single points. A barrier for hopping is the highest saddle on the lowest route that was found from the adatom's lowest site to a copy of it, less that site's energy. On flat faces, mostly of metals, r²SCAN+rVV10's barriers have a median error of 26% against 87 measurements, which misses our mark of 20%. Only 9 of them weren't on metals."], "members": [{"member": "Al", "r²SCAN+rVV10": 0.102, "rev-vdW-DF2": 0.095, "PBEsol": 0.142}, {"member": "Ti", "note": "Its own record lists a doubt.", "r²SCAN+rVV10": 0.381}, {"member": "Mn", "note": "Its own record lists a doubt.", "r²SCAN+rVV10": 0.127, "rev-vdW-DF2": 0.054}, {"member": "Co", "note": "Its own record lists a doubt.", "r²SCAN+rVV10": 0.111, "rev-vdW-DF2": 0.453, "PBEsol": 0.697}, {"member": "Ni", "note": "Its own record lists a doubt.", "r²SCAN+rVV10": 0.297, "rev-vdW-DF2": 0.231, "PBEsol": 0.415}, {"member": "Cu", "r²SCAN+rVV10": 0.006, "rev-vdW-DF2": 0.005, "PBEsol": 0.02}, {"member": "Mo", "note": "Its own record lists a doubt.", "r²SCAN+rVV10": 0.006, "rev-vdW-DF2": 0.315, "PBEsol": 0.531}, {"member": "Ru", "r²SCAN+rVV10": 0.557, "rev-vdW-DF2": 0.673, "PBEsol": 0.873}, {"member": "Ag", "r²SCAN+rVV10": 0.001, "rev-vdW-DF2": 0.001, "PBEsol": 0.01}, {"member": "Ta", "note": "Its own record lists a doubt.", "r²SCAN+rVV10": 0.652}, {"member": "W", "note": "Its own record lists a doubt.", "r²SCAN+rVV10": 0.012, "rev-vdW-DF2": 0.154, "PBEsol": 0.397}, {"member": "Ir", "r²SCAN+rVV10": 0.072, "rev-vdW-DF2": 0.015, "PBEsol": 0.119}, {"member": "Pt", "r²SCAN+rVV10": 0.176, "rev-vdW-DF2": 0.154, "PBEsol": 0.155}, {"member": "Au", "r²SCAN+rVV10": 0.03, "rev-vdW-DF2": 0.035, "PBEsol": 0.036}]}, {"quantity": "adsorption energy, in eV", "methods_and_checks": ["Plane-wave PAW in the DFT code. Sites and paths were searched on a learned potential that was corrected to each member's first method, and were converged in every semilocal one, while any hybrid's values are single points. An adsorption energy is from the clean slab and the free atom, and is negative where the atom binds. Against 26 measured adsorption energies of metal atoms, nearly all on metals, r²SCAN+rVV10's median error is 26% (0.53 eV; always guessing the measured median gives 15%), and it binds too strongly in 21. That misses our mark of 10%."], "members": [{"member": "Al", "r²SCAN+rVV10": -1.139, "rev-vdW-DF2": -1.227, "PBEsol": -1.39}, {"member": "Ti", "note": "Its own record lists a doubt.", "r²SCAN+rVV10": -1.631}, {"member": "Mn", "note": "Its own record lists a doubt.", "r²SCAN+rVV10": -0.529, "rev-vdW-DF2": -0.296}, {"member": "Co", "note": "Its own record lists a doubt.", "r²SCAN+rVV10": -0.919, "rev-vdW-DF2": -1.329, "PBEsol": -1.954}, {"member": "Ni", "note": "Its own record lists a doubt.", "r²SCAN+rVV10": -1.362, "rev-vdW-DF2": -1.712, "PBEsol": -2.274}, {"member": "Cu", "r²SCAN+rVV10": -0.671, "rev-vdW-DF2": -0.453, "PBEsol": -0.616}, {"member": "Mo", "note": "Its own record lists a doubt.", "r²SCAN+rVV10": -0.346, "PBEsol": -1.038}, {"member": "Ru", "r²SCAN+rVV10": -1.595, "rev-vdW-DF2": -2.013, "PBEsol": -2.532}, {"member": "Ag", "r²SCAN+rVV10": -0.278, "rev-vdW-DF2": -0.182, "PBEsol": -0.124}, {"member": "Ta", "note": "Its own record lists a doubt.", "r²SCAN+rVV10": -1.926}, {"member": "W", "note": "Its own record lists a doubt.", "r²SCAN+rVV10": -0.673, "rev-vdW-DF2": -0.94, "PBEsol": -1.276}, {"member": "Ir", "r²SCAN+rVV10": -1.298, "rev-vdW-DF2": -1.635, "PBEsol": -2.071}, {"member": "Pt", "r²SCAN+rVV10": -1.845, "rev-vdW-DF2": -1.962, "PBEsol": -2.22}, {"member": "Au", "r²SCAN+rVV10": -0.528, "rev-vdW-DF2": -0.405, "PBEsol": -0.444}]}]}